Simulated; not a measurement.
{"series": "A free film of a compound in the phase antipolar orthorhombic (Pbca) with (210) faces, 3 layers of cations thick, at its crystal's own lattice, bare", "what_changes": "the compound", "about": "These values are gathered from the members' own records, and the series may have further members that aren't given here. A pair of members is compared in the methods that have both. The methods disagree on it if two put it in opposite orders, each by more than any stated margin, and it's otherwise too close to tell if one is within that margin. Signs are counted likewise. A percentage is null where the mean size is within the margin. Agreement between methods doesn't show that they're right.", "quantities": [{"quantity": "the mean surface energy of its two faces, in J/m²", "methods_and_checks": ["Single points, in VASP unless another code is named, on r²SCAN+rVV10 structures that the learned potential PET-MAD searched, at 0 K with static nuclei. One-shot HSE06 is HSE06's energy and levels on r²SCAN+rVV10's orbitals, without self-consistency. r²SCAN+rVV10's bare surface energies, as means over Wulff shapes, against 17 measured on oxides, nearly all by calorimetry on powders: 28% off on average (our mark is 25%), and 7 are too large in size; the changes between them are 79% off (mark 50%), and 37 of 49 go the right way. This missed our marks. The measurements disagree too: monoclinic ZrO2 has 3.45 J/m² by its heat of solution (Radha et al., 2009), and 1.93 by that of adsorbing water (Drazin and Castro, 2015). r²SCAN+rVV10's shifts of the outer atoms, against 18 from diffraction on TiO2, Al2O3, MgO and ZnO: 64% off on average (our mark is 40%), and 12 are too large in size; 16 of 18 have the right sign. This missed our marks. A search with twice the effort, from another seed, found a lower form, by over 0.02 J/m², in 0 of 40 bare films that keep their phase. The largest gain was 0.00 J/m², or 0% of their mean surface energy. The records give the forms so found, but a film with no such start may have missed as much."], "members": [{"member": "HfO2", "note": "A film that we count as having left this phase is 0.10 J/m² lower in r²SCAN+rVV10. Any faces with which it leaves its phase are passed over, so its faces needn't be those that it has at other thicknesses. It was cut through a plane of cations, which left at least one face grooved or stepped, with its outer plane only partly filled. Its layers here are equal groups of cations in order of their heights as cut, and one may span two planes. It's so thin that our marks say little about its phase.", "r²SCAN+rVV10": 1.946, "r²SCAN": 1.701, "PBEsol": 1.566, "LDA": 1.787, "one-shot HSE06": 1.546, "HSE06": 1.54}, {"member": "Hf0.5Zr0.5O2", "note": "A film that we count as having left this phase is 0.12 J/m² lower in r²SCAN+rVV10. Any faces with which it leaves its phase are passed over, so its faces needn't be those that it has at other thicknesses. It was cut through a plane of cations, which left at least one face grooved or stepped, with its outer plane only partly filled. Its layers here are equal groups of cations in order of their heights as cut, and one may span two planes. It's so thin that our marks say little about its phase.", "r²SCAN+rVV10": 1.857, "r²SCAN": 1.621, "PBEsol": 1.494, "LDA": 1.717, "one-shot HSE06": 1.481, "HSE06": 1.477}], "agreement": {"margin": 0.02, "all methods": {"on_each_member's_sign": {"agree": 2, "disagree": 0}, "on_each_pair's_order": {"agree": 1, "disagree": 0}}, "r²SCAN against r²SCAN+rVV10": {"on_each_member's_sign": {"agree": 2, "disagree": 0}, "on_each_pair's_order": {"agree": 1, "disagree": 0}, "mean_difference": -0.24, "mean_absolute_difference_as_percent_of_the_mean_size": 12.6, "mean_absolute_difference_in_changes_between_members_as_percent_of_their_mean_size": 10.1}, "PBEsol against r²SCAN+rVV10": {"on_each_member's_sign": {"agree": 2, "disagree": 0}, "on_each_pair's_order": {"agree": 1, "disagree": 0}, "mean_difference": -0.371, "mean_absolute_difference_as_percent_of_the_mean_size": 19.5, "mean_absolute_difference_in_changes_between_members_as_percent_of_their_mean_size": 19.1}, "LDA against r²SCAN+rVV10": {"on_each_member's_sign": {"agree": 2, "disagree": 0}, "on_each_pair's_order": {"agree": 1, "disagree": 0}, "mean_difference": -0.149, "mean_absolute_difference_as_percent_of_the_mean_size": 7.9, "mean_absolute_difference_in_changes_between_members_as_percent_of_their_mean_size": 21.3}, "one-shot HSE06 against r²SCAN+rVV10": {"on_each_member's_sign": {"agree": 2, "disagree": 0}, "on_each_pair's_order": {"agree": 1, "disagree": 0}, "mean_difference": -0.388, "mean_absolute_difference_as_percent_of_the_mean_size": 20.4, "mean_absolute_difference_in_changes_between_members_as_percent_of_their_mean_size": 27.0}, "HSE06 against r²SCAN+rVV10": {"on_each_member's_sign": {"agree": 2, "disagree": 0}, "on_each_pair's_order": {"agree": 1, "disagree": 0}, "mean_difference": -0.393, "mean_absolute_difference_as_percent_of_the_mean_size": 20.7, "mean_absolute_difference_in_changes_between_members_as_percent_of_their_mean_size": 29.2}}}, {"quantity": "the film's energy over the compound's usual crystal, in meV per cation", "methods_and_checks": ["Single points, in VASP unless another code is named, on r²SCAN+rVV10 structures that the learned potential PET-MAD searched, at 0 K with static nuclei. One-shot HSE06 is HSE06's energy and levels on r²SCAN+rVV10's orbitals, without self-consistency. r²SCAN+rVV10's bare surface energies, as means over Wulff shapes, against 17 measured on oxides, nearly all by calorimetry on powders: 28% off on average (our mark is 25%), and 7 are too large in size; the changes between them are 79% off (mark 50%), and 37 of 49 go the right way. This missed our marks. The measurements disagree too: monoclinic ZrO2 has 3.45 J/m² by its heat of solution (Radha et al., 2009), and 1.93 by that of adsorbing water (Drazin and Castro, 2015). r²SCAN+rVV10's shifts of the outer atoms, against 18 from diffraction on TiO2, Al2O3, MgO and ZnO: 64% off on average (our mark is 40%), and 12 are too large in size; 16 of 18 have the right sign. This missed our marks. A search with twice the effort, from another seed, found a lower form, by over 0.02 J/m², in 0 of 40 bare films that keep their phase. The largest gain was 0.00 J/m², or 0% of their mean surface energy. The records give the forms so found, but a film with no such start may have missed as much."], "members": [{"member": "HfO2", "note": "A film that we count as having left this phase is 0.10 J/m² lower in r²SCAN+rVV10. Any faces with which it leaves its phase are passed over, so its faces needn't be those that it has at other thicknesses. It was cut through a plane of cations, which left at least one face grooved or stepped, with its outer plane only partly filled. Its layers here are equal groups of cations in order of their heights as cut, and one may span two planes. It's so thin that our marks say little about its phase.", "r²SCAN+rVV10": 1497.2, "r²SCAN": 1331.7, "PBEsol": 1227.6, "LDA": 1381.8, "one-shot HSE06": 1227.2, "HSE06": 1223.8}, {"member": "Hf0.5Zr0.5O2", "note": "A film that we count as having left this phase is 0.12 J/m² lower in r²SCAN+rVV10. Any faces with which it leaves its phase are passed over, so its faces needn't be those that it has at other thicknesses. It was cut through a plane of cations, which left at least one face grooved or stepped, with its outer plane only partly filled. Its layers here are equal groups of cations in order of their heights as cut, and one may span two planes. It's so thin that our marks say little about its phase.", "r²SCAN+rVV10": 1440.2, "r²SCAN": 1279.5, "PBEsol": 1182.1, "LDA": 1338.1, "one-shot HSE06": 1186.1, "HSE06": 1183.9}], "agreement": {"margin": 3.0, "all methods": {"on_each_member's_sign": {"agree": 2, "disagree": 0}, "on_each_pair's_order": {"agree": 1, "disagree": 0}}, "r²SCAN against r²SCAN+rVV10": {"on_each_member's_sign": {"agree": 2, "disagree": 0}, "on_each_pair's_order": {"agree": 1, "disagree": 0}, "mean_difference": -163.0, "mean_absolute_difference_as_percent_of_the_mean_size": 11.1, "mean_absolute_difference_in_changes_between_members_as_percent_of_their_mean_size": 8.4}, "PBEsol against r²SCAN+rVV10": {"on_each_member's_sign": {"agree": 2, "disagree": 0}, "on_each_pair's_order": {"agree": 1, "disagree": 0}, "mean_difference": -264.0, "mean_absolute_difference_as_percent_of_the_mean_size": 18.0, "mean_absolute_difference_in_changes_between_members_as_percent_of_their_mean_size": 20.2}, "LDA against r²SCAN+rVV10": {"on_each_member's_sign": {"agree": 2, "disagree": 0}, "on_each_pair's_order": {"agree": 1, "disagree": 0}, "mean_difference": -109.0, "mean_absolute_difference_as_percent_of_the_mean_size": 7.4, "mean_absolute_difference_in_changes_between_members_as_percent_of_their_mean_size": 23.3}, "one-shot HSE06 against r²SCAN+rVV10": {"on_each_member's_sign": {"agree": 2, "disagree": 0}, "on_each_pair's_order": {"agree": 1, "disagree": 0}, "mean_difference": -262.0, "mean_absolute_difference_as_percent_of_the_mean_size": 17.8, "mean_absolute_difference_in_changes_between_members_as_percent_of_their_mean_size": 27.9}, "HSE06 against r²SCAN+rVV10": {"on_each_member's_sign": {"agree": 2, "disagree": 0}, "on_each_pair's_order": {"agree": 1, "disagree": 0}, "mean_difference": -265.0, "mean_absolute_difference_as_percent_of_the_mean_size": 18.0, "mean_absolute_difference_in_changes_between_members_as_percent_of_their_mean_size": 30.0}}}, {"quantity": "the film's gap, in eV", "methods_and_checks": ["Single points, in VASP unless another code is named, on r²SCAN+rVV10 structures that the learned potential PET-MAD searched, at 0 K with static nuclei. One-shot HSE06 is HSE06's energy and levels on r²SCAN+rVV10's orbitals, without self-consistency. The crystals' ionisation energies in HSE06, one-shot or self-consistent, against 9 from photoemission on oxides and GaN: 7% off on average (our mark is 10%), and 3 are too large in size; the changes between them are 71% off (mark 50%), and 24 of 27 go the right way. This missed our marks. A search with twice the effort, from another seed, found a lower form, by over 0.02 J/m², in 0 of 40 bare films that keep their phase. The largest gain was 0.00 J/m², or 0% of their mean surface energy. The records give the forms so found, but a film with no such start may have missed as much. One-shot gaps are wider than self-consistent ones by 10% in TiO2, 32% in CeO2, and within 5% of them in our other compounds that had both."], "members": [{"member": "HfO2", "note": "A film that we count as having left this phase is 0.10 J/m² lower in r²SCAN+rVV10. Any faces with which it leaves its phase are passed over, so its faces needn't be those that it has at other thicknesses. It was cut through a plane of cations, which left at least one face grooved or stepped, with its outer plane only partly filled. Its layers here are equal groups of cations in order of their heights as cut, and one may span two planes. It's so thin that our marks say little about its phase.", "r²SCAN+rVV10": 4.28, "one-shot HSE06": 5.4, "HSE06": 5.25}, {"member": "Hf0.5Zr0.5O2", "note": "A film that we count as having left this phase is 0.12 J/m² lower in r²SCAN+rVV10. Any faces with which it leaves its phase are passed over, so its faces needn't be those that it has at other thicknesses. It was cut through a plane of cations, which left at least one face grooved or stepped, with its outer plane only partly filled. Its layers here are equal groups of cations in order of their heights as cut, and one may span two planes. It's so thin that our marks say little about its phase.", "r²SCAN+rVV10": 3.86, "one-shot HSE06": 5.07, "HSE06": 4.98}], "agreement": {"margin": 0.05, "all methods": {"on_each_member's_sign": {"agree": 2, "disagree": 0}, "on_each_pair's_order": {"agree": 1, "disagree": 0}}, "one-shot HSE06 against r²SCAN+rVV10": {"on_each_member's_sign": {"agree": 2, "disagree": 0}, "on_each_pair's_order": {"agree": 1, "disagree": 0}, "mean_difference": 1.17, "mean_absolute_difference_as_percent_of_the_mean_size": 28.6, "mean_absolute_difference_in_changes_between_members_as_percent_of_their_mean_size": 21.4}, "HSE06 against r²SCAN+rVV10": {"on_each_member's_sign": {"agree": 2, "disagree": 0}, "on_each_pair's_order": {"agree": 1, "disagree": 0}, "mean_difference": 1.05, "mean_absolute_difference_as_percent_of_the_mean_size": 25.7, "mean_absolute_difference_in_changes_between_members_as_percent_of_their_mean_size": 35.7}}}, {"quantity": "the crystal's ionisation energy through the film's faces, as their mean, in eV", "methods_and_checks": ["Single points, in VASP unless another code is named, on r²SCAN+rVV10 structures that the learned potential PET-MAD searched, at 0 K with static nuclei. One-shot HSE06 is HSE06's energy and levels on r²SCAN+rVV10's orbitals, without self-consistency. The crystals' ionisation energies in HSE06, one-shot or self-consistent, against 9 from photoemission on oxides and GaN: 7% off on average (our mark is 10%), and 3 are too large in size; the changes between them are 71% off (mark 50%), and 24 of 27 go the right way. This missed our marks. A search with twice the effort, from another seed, found a lower form, by over 0.02 J/m², in 0 of 40 bare films that keep their phase. The largest gain was 0.00 J/m², or 0% of their mean surface energy. The records give the forms so found, but a film with no such start may have missed as much. One-shot gaps are wider than self-consistent ones by 10% in TiO2, 32% in CeO2, and within 5% of them in our other compounds that had both."], "members": [{"member": "HfO2", "note": "A film that we count as having left this phase is 0.10 J/m² lower in r²SCAN+rVV10. Any faces with which it leaves its phase are passed over, so its faces needn't be those that it has at other thicknesses. It was cut through a plane of cations, which left at least one face grooved or stepped, with its outer plane only partly filled. Its layers here are equal groups of cations in order of their heights as cut, and one may span two planes. It's so thin that our marks say little about its phase.", "r²SCAN+rVV10": 6.89, "one-shot HSE06": 7.65, "HSE06": 7.61}, {"member": "Hf0.5Zr0.5O2", "note": "A film that we count as having left this phase is 0.12 J/m² lower in r²SCAN+rVV10. Any faces with which it leaves its phase are passed over, so its faces needn't be those that it has at other thicknesses. It was cut through a plane of cations, which left at least one face grooved or stepped, with its outer plane only partly filled. Its layers here are equal groups of cations in order of their heights as cut, and one may span two planes. It's so thin that our marks say little about its phase.", "r²SCAN+rVV10": 6.8, "one-shot HSE06": 7.56, "HSE06": 7.53}], "agreement": {"margin": 0.05, "all methods": {"on_each_member's_sign": {"agree": 2, "disagree": 0}, "on_each_pair's_order": {"agree": 1, "disagree": 0}}, "one-shot HSE06 against r²SCAN+rVV10": {"on_each_member's_sign": {"agree": 2, "disagree": 0}, "on_each_pair's_order": {"agree": 1, "disagree": 0}, "mean_difference": 0.76, "mean_absolute_difference_as_percent_of_the_mean_size": 11.1, "mean_absolute_difference_in_changes_between_members_as_percent_of_their_mean_size": 0.0}, "HSE06 against r²SCAN+rVV10": {"on_each_member's_sign": {"agree": 2, "disagree": 0}, "on_each_pair's_order": {"agree": 1, "disagree": 0}, "mean_difference": 0.725, "mean_absolute_difference_as_percent_of_the_mean_size": 10.6, "mean_absolute_difference_in_changes_between_members_as_percent_of_their_mean_size": 11.1}}}, {"quantity": "the mean surface stress, in N/m", "methods_and_checks": ["Single points, in VASP unless another code is named, on r²SCAN+rVV10 structures that the learned potential PET-MAD searched, at 0 K with static nuclei. One-shot HSE06 is HSE06's energy and levels on r²SCAN+rVV10's orbitals, without self-consistency. It hasn't been checked against measurements. A search with twice the effort, from another seed, found a lower form, by over 0.02 J/m², in 0 of 40 bare films that keep their phase. The largest gain was 0.00 J/m², or 0% of their mean surface energy. The records give the forms so found, but a film with no such start may have missed as much."], "members": [{"member": "HfO2", "note": "A film that we count as having left this phase is 0.10 J/m² lower in r²SCAN+rVV10. Any faces with which it leaves its phase are passed over, so its faces needn't be those that it has at other thicknesses. It was cut through a plane of cations, which left at least one face grooved or stepped, with its outer plane only partly filled. Its layers here are equal groups of cations in order of their heights as cut, and one may span two planes. It's so thin that our marks say little about its phase.", "r²SCAN+rVV10": 0.27}, {"member": "Hf0.5Zr0.5O2", "note": "A film that we count as having left this phase is 0.12 J/m² lower in r²SCAN+rVV10. Any faces with which it leaves its phase are passed over, so its faces needn't be those that it has at other thicknesses. It was cut through a plane of cations, which left at least one face grooved or stepped, with its outer plane only partly filled. Its layers here are equal groups of cations in order of their heights as cut, and one may span two planes. It's so thin that our marks say little about its phase.", "r²SCAN+rVV10": 0.22}]}]}